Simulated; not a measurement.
{"formula": "K3TaPoSe3", "space_group": "R3m", "property": "spin–orbit splittings at the band edges", "method": {"name": "r²SCAN with spin–orbit coupling", "program": "dft", "known_error": "In our tests on 11 semiconductors with no atom heavier than tellurium, r²SCAN's split-off energies were typically 5% under the measured ones (in Carrier and Wei, arXiv:cond-mat/0403409), while its gaps are usually too narrow, and its spin splittings have had only one test against measurement (Sakano et al., arXiv:1205.3005)."}, "notes": ["The bands, and so the gap, were made self-consistent with spin–orbit coupling, with no atom moved.", "Coordinates of k are in the reciprocal axes of the conventional cell.", "The remaining notes are on the crystal's structure and ground state.", "Nearly all the compounds of Po from which the hull is built are copies of like elements' compounds, so a missing competing phase is likelier than usual.", "Without spin–orbit coupling, the gap in r²SCAN+rVV10 of a compound of Pb, Bi or Po can be far wider than the real one, as it is in PbTe and Bi₂Te₃.", "With spin–orbit coupling a gap in r²SCAN+rVV10 is usually too narrow, so it needn't be nearer the real one than the gap without."], "structure": {"cell": {"a": 11.016, "c": 7.744}, "sites": [["K", "9b", 0.1506, 0.8494, 0], ["Ta", "3a", 0, 0, 0.6294], ["Po", "3a", 0, 0, 0.2729], ["Se", "9b", 0.2156, 0.7844, 0.4011]], "relaxed_in": "r²SCAN+rVV10", "starting_structure": "a guess, made by putting other elements into another crystal's structure, with its cell estimated from like compounds, by learned potentials and a fit to DFT's volumes"}, "values": {"r²SCAN_gap_without_the_coupling_eV": 2.17, "r²SCAN_gap_with_the_coupling_eV": 1.74, "valence_top_at": "zone-boundary point k = (0, 1, 0.5)", "conduction_bottom_at": "zone-boundary point k = (0, 1, 0.5)", "valence_spin_splitting_meV": 0, "valence_spin_splitting_coefficient_α_eV_Å": "under 0.05", "conduction_spin_splitting_meV": 3, "conduction_spin_splitting_coefficient_α_eV_Å": 0.08}, "ground_state": {"method": "r²SCAN+rVV10", "program": "dft", "energy_above_hull_meV_per_atom": 26, "magnetic_order": "none"}, "notes_on_the_results": {"notes": ["Without the coupling, the valence edge at the zone-boundary point k = (0, 1, 0.5) has three levels within 139 meV. With it, the second pair of levels there lies 461 meV lower than the first, and the third 654 meV lower. The closest fit to one threefold level has a split-off energy of 416 meV. That doesn't count as a value, since the fit misses one of the levels by 192 meV.", "Without the coupling, the conduction edge isn't a threefold level that lies clear of the other bands, so it gets no split-off energy.", "Spins at the valence edge: the band's two branches lie within 1 meV of each other. Near the zone-boundary point k = (0, 1, 0.5) they have no splitting that is linear in k, or one with a coefficient under 0.05 eV Å. The fit gives about 0.024, which is too small to be resolved here.", "Spins at the conduction edge: the band's two branches lie 3.3 meV apart. The edge lies 0.021 Å⁻¹ from the zone-boundary point k = (0, 1, 0.5), where time reversal makes them meet, and under 1 meV lower than the band there. Near that point they part by 2αk, with a linear coefficient α of 0.08 eV Å across [0 0 1] and next to nothing along it. The two branches carry next to no spin. What they have is about 2% of a full spin, and its share on one axis, 50%, doesn't count."]}, "run_times": {"this_property": ["r²SCAN single point, 2 runs (8 atoms): 12 s (28 k-points) and 26 s (175 k-points) on 4 vCPUs (Intel Xeon).", "r²SCAN single point with band energies, 2 runs (8 atoms, 28 k-points): 16 s (bands at 3 k-points) and 36 s (bands at 33 k-points) on 4 vCPUs (Intel Xeon).", "r²SCAN+SOC single point with band energies (8 atoms, 28 k-points, with a search for the band edges over many further k-points): 2.9 min on 16 vCPUs (Intel Xeon).", "Together these used 52 vCPU-minutes."]}}